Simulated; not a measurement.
{"formula": "LiGdTe2", "space_group": "R-3m", "property": "band gap", "method": {"name": "HSE06, without phonons or spin–orbit coupling, but for the values that name the coupling", "program": "dft", "known_error": "In our tests on 150 semiconductors to which it gave 1 to 4 eV, HSE06 missed the measured gap by 0.3 eV on average, and was up to about 1 eV too narrow in ionic ones."}, "notes": ["Whether the gap is direct is judged in the zone of the magnetic cell, which is twice as large as the crystal's primitive cell and folds its bands.", "That is with the moments along c, and is only an estimate, since a magnet's band edges may be other states in the two methods.", "The remaining notes are on the crystal's structure and ground state.", "r²SCAN+rVV10 can choose the wrong magnetic order, or give one to a crystal that really has none."], "structure": {"cell": {"a": 4.359, "c": 21.055}, "sites": [["Li", "3a", 0, 0, 0], ["Gd", "3b", 0, 0, 0.5], ["Te", "6c", 0, 0, 0.2524]], "relaxed_in": "r²SCAN+rVV10", "starting_structure": "a calculated one, made by putting other elements into a structure from the Materials Project or the Crystallography Open Database and relaxing it with the learned potential PET-OMat"}, "values": {"band_gap_eV": 1.5, "gap_type": "indirect", "least_direct_gap_eV": 1.79, "band_gap_with_spin_orbit_eV": 1.24}, "ground_state": {"method": "r²SCAN+rVV10", "program": "dft", "energy_above_hull_meV_per_atom": 0, "band_gap_eV": 1.24, "band_gap_with_spin_orbit_eV": 0.99, "magnetic_order": "antiferromagnetic"}, "notes_on_the_results": {"notes": ["The gap with spin–orbit coupling is HSE06's, less the 0.26 eV that the coupling takes from the gap in r²SCAN+rVV10 on this structure."]}, "run_times": {"this_property": ["HSE06 single point with band energies (8 atoms, 36 k-points, bands at 5 k-points, spin-polarised): 23 s on 16 vCPUs (AMD EPYC).", "PBEsol+U single point (8 atoms, 12 k-points, spin-polarised): 3 s on 4 vCPUs (Intel Xeon 6975P-C).", "HSE06 single point (8 atoms, 36 k-points, spin-polarised): 15 s on 16 vCPUs (Intel Xeon 6975P-C).", "Together these used 10 vCPU-minutes."]}}